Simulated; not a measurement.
{"film": "amorphous In–Ga–Zn oxide (In:Ga:Zn = 2:1:3)", "defect": "one H in an oxygen vacancy", "method": "Plane-wave PAW DFT in VASP 6.6.1, with the potentials In_d, Ga_d_GW, Zn, O and H, at 450 eV, in a periodic amorphous cell of about 72 metal atoms, made self-consistent at the one k-point (¼, ¼, ¼). Each run begins with a rough one in PBEsol, which in a charged cell gives a BRMIX warning, as it starts from neutral atoms. Every run is a single point at a structure that r²SCAN relaxed in our DFT code, in a cell that a learned potential had quenched. A defect's structure is a minimum from a search about one site. It needn't be the lowest there, nor its charge the stable one. The cell has one defect for about 100 O, and a uniform background cancels any charge. Its O are matched to the perfect film's by the least movement, which also names any vacant site, and a distance from the defect is from the nearest of that site and its H. r²SCAN and LAK are meta-GGAs, and HSE06 is a screened hybrid. A shift is a core electron's binding energy, as XPS sees it, less its element's mean in the perfect cell. An initial-state shift has no hole, and is that of the depth of r²SCAN's 1s level, for the metals too. A shift with the hole comes from the cost in total energy of taking an electron from one atom's O 1s, In 3d, Ga 2p or Zn 2p shell and out of the cell, while the valence electrons relax, without spin, and the atoms and the other core electrons are held. That cost less the 1s level's depth is set against its mean over eight O, or two atoms of that metal, drawn at random from the perfect cell, and the difference is added to the initial-state shift. A defect's cell is aligned with the perfect one on the levels of the half of the atoms that lie furthest from the defect. The atoms described are any hydroxyl's O, the nearest metal to any H on metal and, where electrons are trapped, the nearby metal or pair of metals whose spheres gain most s electrons in r²SCAN. Beside an H, those must also match the metals that hold the electrons in our DFT code. If that leaves no O or no metal, the most changed one is added, which is that within 4 Å whose 1s level the defect moves most, up or down. In, Ga and Zn count as bonded to O within 2.65, 2.35 and 2.5 Å, and to H within 2.45, 2.2 and 2.25, and H to O within 1.3.", "film's_making": "The film is modelled by 7 cubic, periodic and stoichiometric cells of 162 atoms, with no surface and no hydrogen of their own. A learned potential cooled each from a melt, at 10 K/ps from 1,900 to 700 K, at no pressure. 3 more of this film's cells were dropped for beginning to crystallise. r²SCAN relaxed the cells to zero pressure, though a cube keeps a shear stress of about 1 GPa, and aged them: it put a vacancy (neutral, and +2) or a proton at each O, or a hydride beside each metal atom, relaxed, undid that and relaxed again, and kept any form that was over 0.04 eV lower with no O–O or metal–metal bond. A wider search can still find lower ones. A sputtered or ALD film isn't made so, and its structure may differ.", "known_errors": "An initial-state shift can have the wrong sign beside a defect: in our first 450 or so defects, r²SCAN's hole added 0.4 to 1.0 eV at a hydroxyl, and took 0.3 to 1.0 eV from a metal with trapped electrons, 0.2 ± 0.1 from a hydride's metal and 0.1 ± 0.2 from an O beside a vacancy. Beside a charged defect that was alone, with no free carriers, the shifts would be roughly 0.2 eV higher for each positive charge and lower for each negative one, which can be 100% of them, and that isn't added. The few drawn atoms leave the zero of the shifts with a hole unsure by about 0.04 eV, or 8% of a shift of 0.5 eV. In five defects' cells, a cutoff of 600 eV or four k-points moved r²SCAN's shifts by at most 0.01 eV, or 2% of their mean size. Between gases, such shifts were within about 5% of those of PySCF with all electrons, though each metal had only two or three gases. No larger cell was tried, and no second code has repeated a film.", "lab_check": "Against hydroxyls' measured O 1s shifts in eight crystalline hydroxides and oxyhydroxides, r²SCAN's were 14% (0.16 eV) off on average, mostly too small, which passes our bar of 25%. LAK's and HSE06's were 12% off. In amorphous InGaZnO₄, ZnGa₂O₄ and ZnAl₂O₄, seven separations of O 1s from a metal's line, less the same in that metal's own oxide, were 92% (0.23 eV) off in r²SCAN, which misses that bar, though the sources themselves scatter by 0.1 to 0.3 eV. The shifts of metal–metal bonds in GaSe and InSe had the right sign and were 33% too small, but are too few for a test. No shift at a vacancy or a hydride was checked.", "series": "XPS shifts: single H atoms in oxygen vacancies in amorphous In–Ga–Zn oxide (In:Ga:Zn = 2:1:3)", "cell": {"name": "cell 6, site 121, from a later search", "atoms_with_no_defect": "In24 Ga12 Zn36 O90", "side_Å": 12.56, "film's_density_g/cm³": 6.06}, "charge": "−1", "hydrogen_is": "H on metal", "metals_about_the_vacant_site_in_the_perfect_film": "In2Ga", "atoms_within_4_Å_of_the_defect_or_described_below,_by_their_numbers_in_this_cell,_xyz_in_Å": "the vacant site: 0.32 1.29 0.52; H 161: 0.00 0.00 0.00; In 12: 1.61 -0.44 -0.61; Zn 47: -1.27 -0.66 1.09; In 1: 0.00 2.88 -0.41; Ga 27: 0.17 1.93 2.28; Ga 31: -1.85 0.05 -1.61; O 151: -0.86 -1.51 -1.76; O 113: -2.54 0.40 0.10; O 89: -0.41 -0.03 2.69; O 85: 1.62 -1.72 1.22; O 103: -0.84 1.52 -2.16; O 104: 3.13 0.70 0.53; O 86: -1.59 2.50 2.62; O 138: 2.01 1.08 -2.08; O 156: 1.80 1.33 3.26; O 96: 2.09 3.84 -0.01; O 94: -1.32 -2.64 1.20; Zn 69: 1.57 -0.60 2.89; Zn 70: 3.12 2.43 -0.81; O 125: -1.86 3.77 0.16; O 77: 0.67 3.97 2.61; Zn 44: -1.45 -3.09 -0.81; O 144: 2.45 -2.12 -1.41; Zn 51: 0.57 -3.33 1.13; In 21: -3.08 2.27 1.02; Zn 41: 3.48 1.54 2.26; Ga 30: 2.22 4.30 1.74; In 7: 0.70 0.92 -3.81", "about_this_form": ["A wider search in r²SCAN has since found a lower form at this site and charge.", "In r²SCAN this form's highest filled level lies over the conduction edge or within 0.3 eV of it, so in a larger cell the band may take its electrons.", "Its H is bonded as at charge +1, and metals nearby trap the two further electrons. Except in Ga-rich films with no In, such forms nearly always lie over their site's form at +1 in HSE06, even with the Fermi level at the conduction edge."], "atoms": [{"line": "O 1s of atom 151", "is": "the most changed O within 4 Å", "neighbours_(and_how_many_O_each_metal_has)": "Ga at 1.85 Å (4 O), Zn at 1.93 Å (4 O), Zn at 1.98 Å (4 O)", "from_the_defect_Å": 2.48, "in_the_perfect_film": "Ga at 1.88 Å (4 O), Zn at 2.01 Å (4 O), Zn at 2.16 Å (4 O), In at 2.41 Å (6 O)", "moved_from_there_Å": 0.46, "initial-state_shift_in_r²SCAN_eV": -0.18, "of_which_the_change_from_the_perfect_film_eV": -0.72, "shift_with_the_hole_eV": {"r²SCAN": -0.09, "LAK": -0.09, "HSE06": -0.13}}, {"line": "In 3d of atom 12", "is": "the nearest metal to an H on metal", "neighbours": "O at 2.04, 2.15, 2.22 and 2.24 Å; H at 1.78 Å; nearest metal Ga at 3.07 Å", "from_the_defect_Å": 1.78, "in_the_perfect_film": "O at 2.13, 2.17, 2.18, 2.19, 2.27 and 2.41 Å; nearest metal Ga at 2.94 Å", "moved_from_there_Å": 0.26, "initial-state_shift_in_r²SCAN_eV": -0.22, "of_which_the_change_from_the_perfect_film_eV": -0.15, "shift_with_the_hole_eV": {"r²SCAN": -0.37, "LAK": -0.4, "HSE06": -0.43}}, {"line": "In 3d of atom 1", "is": "a metal with a share of the trapped electrons", "neighbours": "O at 2.14, 2.21, 2.33 and 2.36 Å; nearest metal Ga at 2.86 Å", "from_the_defect_Å": 1.87, "in_the_perfect_film": "O at 2.09, 2.09, 2.13, 2.20 and 2.22 Å; nearest metal Zn at 3.21 Å", "moved_from_there_Å": 0.31, "s_electrons_gained_in_r²SCAN": 0.15, "initial-state_shift_in_r²SCAN_eV": 0.26, "of_which_the_change_from_the_perfect_film_eV": 0.14, "shift_with_the_hole_eV": {"r²SCAN": -0.36, "LAK": -0.36, "HSE06": -0.44}}, {"line": "Ga 2p of atom 27", "is": "a metal with a share of the trapped electrons", "neighbours": "O at 1.88, 2.00, 2.08 and 2.13 Å; nearest metal In at 2.86 Å", "from_the_defect_Å": 1.88, "in_the_perfect_film": "O at 1.87, 1.89, 1.96, 2.01 and 2.06 Å; nearest metal Zn at 2.88 Å", "moved_from_there_Å": 0.21, "s_electrons_gained_in_r²SCAN": 0.1, "initial-state_shift_in_r²SCAN_eV": 0.13, "of_which_the_change_from_the_perfect_film_eV": 0.26, "shift_with_the_hole_eV": {"r²SCAN": -0.57, "LAK": -0.62, "HSE06": -0.6}}], "other_atoms_within_4_Å": {"columns": "the atom (and its neighbours), its distance from the defect in Å, its initial-state shift in r²SCAN, and the change in that from the perfect film, in eV", "rows": ["Zn 47 (3 O and 1 H, was 4 O) 1.80 0.39 0.11", "Ga 31 (4 O) 2.45 0.02 -0.10", "O 113 (InGaZn) 2.57 0.17 -0.06", "O 89 (InGaZn2) 2.64 -0.25 0.11", "O 85 (InGaZn2) 2.66 0.06 -0.01", "O 103 (In2GaZn) 2.77 0.44 -0.07", "O 104 (InGaZn2) 2.88 -0.40 0.20", "O 86 (In2GaZn) 3.08 -0.45 0.06", "O 138 (In2Zn2) 3.08 -0.16 -0.01", "O 156 (GaZn3) 3.12 0.27 -0.01", "O 96 (InGaZn2) 3.15 -0.07 -0.18", "O 94 (Zn4) 3.18 0.14 0.07", "Zn 69 (5 O) 3.28 -0.41 0.16", "Zn 70 (5 O) 3.31 -0.24 -0.05", "O 125 (In3Zn) 3.31 -0.43 -0.12", "O 77 (InGa2) 3.41 0.06 -0.01", "Zn 44 (4 O) 3.50 -0.14 -0.30", "O 144 (InZn2, was InGaZn2) 3.53 -1.01 -0.33", "Zn 51 (4 O) 3.56 0.10 -0.03", "In 21 (5 O, was 6 O) 3.57 0.02 0.07", "Zn 41 (4 O) 3.62 0.05 0.10", "Ga 30 (4 O) 3.76 -0.20 -0.06", "In 7 (6 O) 3.98 0.14 0.01"]}, "initial-state_shifts_in_r²SCAN_of_the_cell's_89_O": {"mean_change_from_the_perfect_film_of_the_14_within_4_Å_eV": -0.08, "greatest_eV": {"here": 0.91, "at_the_same_sites_in_the_perfect_film": 0.96}, "number_over_+0.8_eV": {"here": 1, "at_the_same_sites_in_the_perfect_film": 1}}, "rough_addition_to_the_shifts_beside_the_defect_if_it_were_alone,_with_no_background_or_free_carriers,_as_a_point_charge_in_the_film's_calculated_static_permittivity_eV": -0.19, "mean_seconds_for_one_hole_on_16_vCPUs,_with_the_last_two_starting_from_r²SCAN's_orbitals": {"the start in PBEsol": 218, "r²SCAN": 351, "LAK": 395, "HSE06": 2483}, "run_times": ["r²SCAN ground state, with core levels and field gradients, in VASP, 2 runs (162 atoms): 612 to 731 s each on 16 vCPUs (AMD EPYC, Intel Xeon).", "single points with a core hole in r²SCAN, then LAK, then HSE06, in VASP, 4 runs (162 atoms): 2,347 to 4,495 s each on 16 vCPUs (AMD EPYC, Intel Xeon).", "LAK ground state, with core levels and field gradients, in VASP (162 atoms): 598 s on 16 vCPUs (Intel Xeon).", "HSE06 ground state, with core levels and field gradients, in VASP (162 atoms): 3,023 s on 16 vCPUs (Intel Xeon)."]}